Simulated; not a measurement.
{"formula": "BiTeSe3", "space_group": "P2_1/m", "property": "band gap", "method": {"name": "HSE06, without phonons or spin–orbit coupling, but for the values that name the coupling", "program": "dft", "known_error": "In our tests HSE06 closed several narrow gaps, of up to 0.3 eV, and an optical one of 0.75 eV. A zero can also be false where the real crystal has a lower symmetry."}, "notes": ["The calculation keeps the crystal's symmetry, so it could miss a gap that needs orbitals or charges to order, or atoms to pair."], "values": {"band_gap_eV": 0.0, "band_gap_with_spin_orbit_eV": 0.0}, "structure": {"cell": {"a": 6.873, "b": 4.35, "c": 10.546, "beta": 99.24}, "sites": [["Bi", "2e", 0.2367, 0.25, 0.488], ["Te", "2e", 0.3842, 0.25, 0.8508], ["Se", "2e", 0.5661, 0.25, 0.3326], ["Se", "2e", 0.7227, 0.25, 0.9726], ["Se", "2e", 0.951, 0.25, 0.6608]], "relaxed_in": "r²SCAN+rVV10", "starting_structure": "a calculated one from the Alexandria database"}, "ground_state": {"method": "r²SCAN+rVV10", "program": "dft", "energy_above_hull_meV_per_atom": 127, "band_gap_eV": 0.0, "band_gap_with_spin_orbit_eV": 0.0, "magnetic_order": "none"}, "notes_on_the_results": {"notes": ["When HSE06 is made self-consistent with spin–orbit coupling, there is still no gap."]}, "run_times": {"this_property": ["HSE06 single point with band energies (10 atoms, 60 k-points, bands at 11 k-points): 5.6 min on 16 vCPUs (Intel Xeon).", "r²SCAN+SOC single point with band energies (10 atoms, 80 k-points, with a search for the band edges over many further k-points): 28 s on 16 vCPUs (AMD EPYC).", "HSE06+SOC single point with band energies (10 atoms, 60 k-points, bands at 2 k-points): 76 min on 16 vCPUs (AMD EPYC).", "r²SCAN single point (10 atoms, 36 k-points): 7 s on 4 vCPUs (AMD EPYC 9R45).", "r²SCAN single point (10 atoms, 294 k-points): 12 s on 16 vCPUs (AMD EPYC).", "r²SCAN single point with band energies (10 atoms, 150 k-points, bands at 190 k-points): 17 s on 16 vCPUs (AMD EPYC).", "Together these used 22 vCPU-hours."]}}